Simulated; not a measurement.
{"material": "amorphous Be₀.₇Mg₀.₃O₀.₇₃N₀.₁₈ on InAs", "family": "amorphous insulators on silicon, germanium and other cubic channels", "design": {"channel": "InAs", "host": "Be", "guest": "Mg", "share": 0.3, "nitrogen": 0.2}, "what": "one cell of amorphous Be₀.₇Mg₀.₃O₀.₇₃N₀.₁₈", "formula": "Be54Mg23N14O56", "method": "Quenched from the melt with the learned potential PET-MAD, which also gave the vibrations, and relaxed with its cell in r²SCAN (our DFT code). The gap with vibrations is from one snapshot, so its difference from the gap at rest is noisy. A gap is at Γ. It passes over one filled level for every 20 anions, and up to as many empty ones that are spread over fewer than ten atoms. The optical permittivity is from r²SCAN in VASP.", "check_against_measurements": {"summary": "This method failed its check, against internal photoemission from one group on 12 channels and photoemission from seven groups on silicon. Between channels, a change in the insulator's conduction edge over the channel's valence edge was 0.68 eV off (root mean square), where 0.5 was allowed and predicting no change gives 0.70. A change of insulator was 0.69 eV off for electrons, against 0.64, and 0.87 for holes, against 0.92. Without silica, both were about twice as far off as predicting no change. Against internal photoemission, the conduction edges of insulators other than silica lay 0.5 eV too low on silicon, on average, and 0.5 eV too high on germanium. Barriers for holes were 0.7 eV too high on average, and Al₂O₃'s and HfO₂'s on silicon 0.9 to 2.3 eV too high. Nine of the alloy channels weren't compared, SiGe among them. The channel's gap, which the barrier for electrons subtracts, is unchecked, as are the density, the permittivity and the bonds.", "properties": {}}, "caveats": ["By our own rule, a cell is partly crystallised if its cations' strongest Bragg peak is over half a perfect crystal's. Glassy ones have 0.15 to 0.4 of it, and some lie between.", "The hybrid's gaps of these glasses can miss those of real films by about 2 eV either way. Silica's is 9.9 eV against a measured 8.9 (Afanas'ev and Stesmans, 2000)."], "quench_ps": 14.4, "partly_crystallised": false, "density_g_cm3": 2.516, "optical_permittivity_zz": 3.025, "gap_ev": {"r2scan": 3.47, "hse06": 4.295, "dielectric_dependent_pbe0": 5.679, "dielectric_dependent_pbe0_with_vibrations": 5.601}, "cations": {"Be": {"anions_around": 3.333, "median_bond_angstrom": 1.599}, "Mg": {"anions_around": 4.478, "median_bond_angstrom": 2.045}}, "largest_force_left_ev_angstrom": 0.024, "structure_from_learned_potential": {"lattice_angstrom": [[11.227, 0.0, 0.0], [0.0, 11.227, 0.0], [0.0, 0.0, 11.227]], "sites_fractional": [["O", 0.6251, 0.1977, 0.0441], ["Be", 0.8675, 0.6464, 0.8741], ["Be", 0.3676, 0.1149, 0.9482], ["Be", 0.2513, 0.4878, 0.7912], ["Be", 0.6243, 0.0338, 0.4697], ["Be", 0.549, 0.2157, 0.4019], ["O", 0.7204, 0.3059, 0.2361], ["O", 0.0929, 0.4417, 0.4842], ["Be", 0.3611, 0.1083, 0.2111], ["O", 0.9998, 0.4515, 0.2622], ["N", 0.4931, 0.1715, 0.5553], ["O", 0.3803, 0.9671, 0.218], ["Be", 0.6515, 0.3211, 0.114], ["Mg", 0.9665, 0.7586, 0.103], ["O", 0.3461, 0.9887, 0.8976], ["Mg", 0.044, 0.8645, 0.8918], ["O", 0.3813, 0.6965, 0.9618], ["O", 0.896, 0.5729, 0.507], ["N", 0.7925, 0.5602, 0.2618], ["O", 0.0923, 0.0575, 0.1303], ["Be", 0.7926, 0.976, 0.1383], ["O", 0.009, 0.1705, 0.3295], ["O", 0.8301, 0.8469, 0.1748], ["Be", 0.7841, 0.6097, 0.4062], ["Mg", 0.0381, 0.1008, 0.6777], ["Be", 0.9319, 0.5752, 0.279], ["Mg", 0.09, 0.1374, 0.9743], ["O", 0.4232, 0.9786, 0.6757], ["Be", 0.7903, 0.4571, 0.5443], ["Mg", 0.9811, 0.3349, 0.4007], ["Mg", 0.8521, 0.4085, 0.1738], ["Mg", 0.5936, 0.4849, 0.7463], ["N", 0.1422, 0.819, 0.0583], ["O", 0.5926, 0.3378, 0.8643], ["O", 0.2337, 0.1975, 0.247], ["N", 0.3759, 0.2035, 0.8345], ["Be", 0.7196, 0.3061, 0.9336], ["Be", 0.5284, 0.425, 0.961], ["O", 0.7082, 0.9497, 0.0311], ["O", 0.3391, 0.432, 0.2799], ["O", 0.9113, 0.7598, 0.9389], ["Be", 0.1947, 0.3825, 0.5464], ["Be", 0.4543, 0.4592, 0.2052], ["Mg", 0.156, 0.7999, 0.6179], ["Be", 0.1685, 0.6654, 0.773], ["Be", 0.8825, 0.0827, 0.8451], ["Be", 0.2911, 0.311, 0.8782], ["N", 0.2342, 0.3888, 0.6867], ["O", 0.5047, 0.9687, 0.4216], ["Be", 0.3958, 0.6844, 0.6625], ["O", 0.9254, 0.9406, 0.368], ["Mg", 0.694, 0.0882, 0.9272], ["O", 0.5368, 0.555, 0.905], ["Be", 0.4675, 0.676, 0.2781], ["Be", 0.873, 0.8216, 0.3055], ["Be", 0.3772, 0.4052, 0.4118], ["N", 0.5336, 0.6877, 0.6484], ["Be", 0.4979, 0.2356, 0.071], ["Be", 0.6749, 0.8354, 0.1185], ["Be", 0.1131, 0.7486, 0.3216], ["O", 0.8229, 0.087, 0.2088], ["N", 0.6837, 0.1456, 0.4047], ["O", 0.5225, 0.7277, 0.3955], ["O", 0.3548, 0.7273, 0.2227], ["O", 0.5357, 0.5595, 0.2431], ["Be", 0.7686, 0.8599, 0.5088], ["N", 0.8271, 0.2144, 0.8818], ["O", 0.174, 0.881, 0.2922], ["Mg", 0.2785, 0.8354, 0.934], ["Mg", 0.7522, 0.833, 0.8983], ["Mg", 0.4834, 0.8405, 0.5464], ["Mg", 0.8912, 0.6997, 0.6373], ["Mg", 0.8408, 0.2738, 0.6898], ["Be", 0.9217, 0.0642, 0.303], ["Be", 0.0302, 0.5536, 0.7851], ["O", 0.3304, 0.4447, 0.9084], ["O", 0.9861, 0.7121, 0.2784], ["N", 0.146, 0.3088, 0.921], ["Be", 0.3082, 0.8532, 0.2367], ["Mg", 0.9587, 0.3422, 0.8872], ["Be", 0.517, 0.0838, 0.6645], ["Be", 0.3977, 0.5775, 0.8866], ["Be", 0.1795, 0.9631, 0.4073], ["O", 0.5832, 0.7982, 0.8519], ["Be", 0.7926, 0.9914, 0.6559], ["Be", 0.5001, 0.9395, 0.2835], ["N", 0.0659, 0.636, 0.6651], ["N", 0.4976, 0.3757, 0.0977], ["Mg", 0.5026, 0.9396, 0.8237], ["Be", 0.031, 0.5503, 0.5464], ["O", 0.316, 0.7484, 0.563], ["O", 0.2858, 0.3037, 0.4714], ["N", 0.7652, 0.6658, 0.7682], ["O", 0.0143, 0.2738, 0.7159], ["O", 0.8824, 0.8678, 0.5861], ["Mg", 0.2612, 0.6609, 0.0905], ["Be", 0.7882, 0.1896, 0.4945], ["N", 0.107, 0.9519, 0.5337], ["O", 0.0164, 0.0386, 0.8501], ["Be", 0.3566, 0.4739, 0.6378], ["O", 0.1483, 0.5574, 0.8645], ["Be", 0.5407, 0.7014, 0.9523], ["Be", 0.736, 0.1735, 0.2749], ["O", 0.6069, 0.868, 0.2382], ["Be", 0.424, 0.0811, 0.4482], ["O", 0.7384, 0.4088, 0.036], ["Be", 0.519, 0.2249, 0.8268], ["O", 0.7959, 0.9813, 0.7986], ["O", 0.6406, 0.7203, 0.0505], ["O", 0.3354, 0.5904, 0.7429], ["Be", 0.3271, 0.0586, 0.7662], ["O", 0.4335, 0.1672, 0.3264], ["O", 0.2785, 0.0621, 0.444], ["Mg", 0.534, 0.588, 0.5024], ["O", 0.835, 0.323, 0.4998], ["O", 0.69, 0.5297, 0.4758], ["Be", 0.2166, 0.0374, 0.566], ["Be", 0.8083, 0.5252, 0.7634], ["O", 0.7626, 0.7684, 0.4024], ["Be", 0.1326, 0.3161, 0.7614], ["O", 0.3812, 0.1614, 0.0772], ["N", 0.9165, 0.5114, 0.8533], ["Be", 0.1829, 0.4562, 0.9709], ["O", 0.1829, 0.6523, 0.3837], ["Be", 0.2943, 0.2018, 0.3745], ["O", 0.3577, 0.5269, 0.4998], ["Mg", 0.6593, 0.4385, 0.3347], ["O", 0.7534, 0.4304, 0.6824], ["O", 0.8508, 0.1133, 0.6036], ["Be", 0.2838, 0.6449, 0.4741], ["O", 0.5789, 0.1015, 0.7918], ["Be", 0.1331, 0.9276, 0.1484], ["O", 0.2005, 0.4939, 0.1034], ["O", 0.4758, 0.4008, 0.6495], ["Mg", 0.1692, 0.4974, 0.2906], ["Mg", 0.2965, 0.3326, 0.1363], ["Mg", 0.6727, 0.5721, 0.124], ["Be", 0.6299, 0.7174, 0.7448], ["Be", 0.5173, 0.3146, 0.5533], ["Be", 0.6353, 0.7845, 0.3427], ["O", 0.1791, 0.8012, 0.7941], ["O", 0.5222, 0.3601, 0.4217], ["O", 0.6785, 0.9467, 0.5668], ["Mg", 0.3396, 0.2436, 0.6488], ["Be", 0.9726, 0.9284, 0.4967], ["O", 0.2216, 0.1057, 0.6813], ["Be", 0.1072, 0.1467, 0.2365]]}, "structure_after_r2scan": {"lattice_angstrom": [[11.414, 0.148, 0.024], [0.148, 10.979, -0.087], [0.024, -0.087, 11.261]], "sites_fractional": [["O", 0.6186, 0.1855, 0.0536], ["Be", 0.868, 0.6449, 0.8699], ["Be", 0.3658, 0.1199, 0.949], ["Be", 0.2489, 0.4929, 0.7907], ["Be", 0.6147, 0.0444, 0.4795], ["Be", 0.5489, 0.2155, 0.3941], ["O", 0.7185, 0.3038, 0.2322], ["O", 0.0941, 0.4389, 0.4828], ["Be", 0.3592, 0.1084, 0.2107], ["O", 0.0006, 0.4442, 0.2598], ["N", 0.4999, 0.1633, 0.5552], ["O", 0.3792, 0.9654, 0.2203], ["Be", 0.6504, 0.3146, 0.1103], ["Mg", 0.968, 0.7519, 0.1034], ["O", 0.3372, 0.9922, 0.9001], ["Mg", 0.0386, 0.8629, 0.8964], ["O", 0.3789, 0.6995, 0.9629], ["O", 0.8949, 0.5725, 0.5068], ["N", 0.7947, 0.5588, 0.2626], ["O", 0.0983, 0.0608, 0.127], ["Be", 0.7943, 0.9717, 0.1372], ["O", 0.0128, 0.1661, 0.3285], ["O", 0.8321, 0.8422, 0.1756], ["Be", 0.7842, 0.6112, 0.4052], ["Mg", 0.0446, 0.0934, 0.6807], ["Be", 0.9323, 0.5716, 0.2779], ["Mg", 0.1041, 0.1331, 0.9697], ["O", 0.4267, 0.976, 0.6827], ["Be", 0.7893, 0.4582, 0.5415], ["Mg", 0.982, 0.333, 0.4006], ["Mg", 0.8505, 0.4015, 0.1738], ["Mg", 0.5887, 0.4855, 0.7427], ["N", 0.1383, 0.8151, 0.0578], ["O", 0.5986, 0.3355, 0.8647], ["O", 0.2334, 0.2005, 0.2495], ["N", 0.3824, 0.2046, 0.834], ["Be", 0.7297, 0.3196, 0.9228], ["Be", 0.5356, 0.4251, 0.9627], ["O", 0.7119, 0.9464, 0.03], ["O", 0.3407, 0.4341, 0.2809], ["O", 0.911, 0.7558, 0.9399], ["Be", 0.1964, 0.382, 0.5471], ["Be", 0.4558, 0.4585, 0.2072], ["Mg", 0.1541, 0.8018, 0.6163], ["Be", 0.1537, 0.6708, 0.7735], ["Be", 0.8859, 0.084, 0.8456], ["Be", 0.2927, 0.3134, 0.8745], ["N", 0.2349, 0.3896, 0.6865], ["O", 0.5046, 0.9663, 0.4225], ["Be", 0.3945, 0.6854, 0.6635], ["O", 0.9277, 0.9394, 0.3673], ["Mg", 0.6985, 0.0909, 0.9287], ["O", 0.5328, 0.554, 0.9017], ["Be", 0.4695, 0.6755, 0.2818], ["Be", 0.8723, 0.82, 0.306], ["Be", 0.3782, 0.4069, 0.4127], ["N", 0.5314, 0.6822, 0.6518], ["Be", 0.4961, 0.2328, 0.0748], ["Be", 0.6713, 0.8349, 0.1154], ["Be", 0.1108, 0.7506, 0.3236], ["O", 0.8275, 0.0857, 0.2063], ["N", 0.6819, 0.1445, 0.4017], ["O", 0.5253, 0.7294, 0.397], ["O", 0.3541, 0.7235, 0.2294], ["O", 0.5392, 0.5554, 0.2483], ["Be", 0.7651, 0.8662, 0.5087], ["N", 0.83, 0.2185, 0.8804], ["O", 0.1723, 0.8837, 0.2935], ["Mg", 0.2712, 0.8358, 0.9323], ["Mg", 0.7528, 0.8314, 0.8925], ["Mg", 0.4849, 0.841, 0.5505], ["Mg", 0.8889, 0.7035, 0.6366], ["Mg", 0.8467, 0.2766, 0.6859], ["Be", 0.9247, 0.0624, 0.2997], ["Be", 0.0284, 0.5501, 0.7793], ["O", 0.3229, 0.4497, 0.9083], ["O", 0.9883, 0.7078, 0.2789], ["N", 0.1491, 0.3065, 0.916], ["Be", 0.3076, 0.8533, 0.244], ["Mg", 0.9658, 0.3376, 0.8831], ["Be", 0.5239, 0.0753, 0.6677], ["Be", 0.3952, 0.5783, 0.8858], ["Be", 0.1738, 0.9705, 0.4083], ["O", 0.5832, 0.7979, 0.8544], ["Be", 0.7916, 0.994, 0.6578], ["Be", 0.4994, 0.9398, 0.2845], ["N", 0.0621, 0.6383, 0.6632], ["N", 0.4954, 0.3773, 0.0944], ["Mg", 0.4987, 0.9413, 0.8348], ["Be", 0.0288, 0.5508, 0.5442], ["O", 0.3159, 0.7537, 0.5656], ["O", 0.2909, 0.3049, 0.4727], ["N", 0.7657, 0.6711, 0.7665], ["O", 0.0187, 0.2707, 0.7119], ["O", 0.8791, 0.8731, 0.5833], ["Mg", 0.2634, 0.6611, 0.0927], ["Be", 0.7846, 0.1894, 0.4917], ["N", 0.1029, 0.9612, 0.5363], ["O", 0.0183, 0.0386, 0.8513], ["Be", 0.3565, 0.4753, 0.6392], ["O", 0.1419, 0.5609, 0.8618], ["Be", 0.5407, 0.6997, 0.9516], ["Be", 0.7342, 0.1694, 0.2721], ["O", 0.6068, 0.8687, 0.2365], ["Be", 0.4233, 0.0796, 0.4482], ["O", 0.7342, 0.4087, 0.0361], ["Be", 0.5237, 0.2231, 0.8292], ["O", 0.8026, 0.9812, 0.7995], ["O", 0.6353, 0.7167, 0.0515], ["O", 0.3361, 0.5906, 0.7425], ["Be", 0.3305, 0.0596, 0.767], ["O", 0.4318, 0.1668, 0.3271], ["O", 0.2783, 0.0619, 0.4462], ["Mg", 0.5344, 0.586, 0.5006], ["O", 0.8355, 0.323, 0.4938], ["O", 0.6914, 0.5326, 0.4741], ["Be", 0.2176, 0.04, 0.5675], ["Be", 0.8056, 0.5267, 0.7568], ["O", 0.7613, 0.7729, 0.4021], ["Be", 0.1369, 0.311, 0.7569], ["O", 0.3782, 0.1637, 0.079], ["N", 0.9152, 0.5065, 0.8426], ["Be", 0.1825, 0.4576, 0.9695], ["O", 0.1798, 0.6559, 0.3916], ["Be", 0.2946, 0.203, 0.3748], ["O", 0.3587, 0.5292, 0.5018], ["Mg", 0.6611, 0.4364, 0.3357], ["O", 0.7485, 0.4307, 0.6783], ["O", 0.8434, 0.1156, 0.6019], ["Be", 0.2847, 0.6491, 0.4756], ["O", 0.5831, 0.0963, 0.795], ["Be", 0.1321, 0.9265, 0.1483], ["O", 0.1977, 0.4946, 0.1037], ["O", 0.4734, 0.3949, 0.6505], ["Mg", 0.1668, 0.4961, 0.2935], ["Mg", 0.2992, 0.3365, 0.135], ["Mg", 0.6744, 0.5714, 0.1293], ["Be", 0.6285, 0.7179, 0.7441], ["Be", 0.5203, 0.3101, 0.5526], ["Be", 0.6354, 0.7874, 0.3432], ["O", 0.1717, 0.8067, 0.7931], ["O", 0.5228, 0.3606, 0.4231], ["O", 0.6734, 0.951, 0.5737], ["Mg", 0.3477, 0.2437, 0.6491], ["Be", 0.9692, 0.9351, 0.4973], ["O", 0.2263, 0.1078, 0.6843], ["Be", 0.1102, 0.149, 0.2349]]}, "run_times": ["r²SCAN and HSE06 on the channel's crystal in our DFT code (8 atoms): 52 s on 16 vCPUs (AMD EPYC).", "melt, quench and vibrations of the glass with PET-MAD, 6 runs (147 atoms): 3,899 to 4,101 s each on 4 vCPUs (AMD EPYC).", "r²SCAN relaxation of the glass in our DFT code, 6 runs (147 atoms): 151 to 404 s each on 16 vCPUs (AMD EPYC, Intel Xeon).", "levels of the glass in our DFT code, once with HSE06 and twice with dielectric-dependent PBE0, 6 runs (147 atoms): 211 to 841 s each on 16 vCPUs (AMD EPYC, Intel Xeon).", "melt and quench of the insulator on the channel with PET-MAD, 10 runs (328 atoms): 1,598 to 2,712 s each on 16 vCPUs (AMD EPYC).", "r²SCAN relaxation of the stack in our DFT code, 10 runs (328 atoms): 395 to 664 s each on 16 vCPUs (AMD EPYC, Intel Xeon)."]}